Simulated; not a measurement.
{"formula": "RbZn(HSeO3)2Br", "space_group": "P2/c", "property": "orbital make-up of the electronic states", "method": {"name": "r²SCAN, with Löwdin's projections of the states", "program": "our DFT code", "known_error": "In our tests on 61 crystals, our DFT code and VASP agreed within 0.05 eV on a centre and 1 point on a share nine times in ten, but another choice of orbitals often changes a share by 10 to 60% of itself, and typically moves a centre by 0.1 eV, or by 0.3 for an early metal's d and 0.7 for a metal's p."}, "notes": ["Our DFT code projects the states on free atoms' orbitals, made orthogonal by Löwdin's method, and our own script averages over energy, so counts and shares are approximate.", "A shell's centre is the mean energy of the middle 80% of its filled states, over all its element's atoms, and its marks are the means around their 10% and 90% points. Its count includes its share of the bonds, so a formally empty shell has one too.", "In our tests against measurement (in arXiv:1505.05245 and arXiv:2007.11150), r²SCAN put the d states of Zn and Cd 1.6 to 3.2 eV too high.", "Energies are from the valence-band top, and states are counted down to −12 eV, or −17 for Rb 4p and Zn 3d. A shell may have gaps between its marks, so its centre is a mean and needn't be a level. Weight in a distant band can pull a mark far out, and the centre too.", "The shares of the highest filled and the lowest empty state are means over any states that are degenerate with them. Those within 0.3 eV can differ, since a flatter band nearby can outweigh that state.", "The rest of the states lies in shells that aren't named, such as most elements' outer s, or in no orbital, as between the atoms. Most metals' empty p shells aren't projected on, so their neighbours' counts and shares take in part of that weight.", "These states are calculated without spin–orbit coupling, which would split Br 4p, Rb 4p and Se 4p.", "The remaining notes are on the crystal's structure and ground state.", "The gap in r²SCAN is typically 20 to 30% too narrow, by our tests."], "caution": "Some of these results are doubtful; see the notes after them.", "values": {"filled_shells": {"Rb 4p": {"electrons_per_atom": 6.0, "centre_eV": -8.56, "lower_mark_eV": -8.6, "upper_mark_eV": -8.4}, "Zn 3d": {"electrons_per_atom": 10.0, "centre_eV": -4.48, "lower_mark_eV": -5.5, "upper_mark_eV": -2.8}, "H 1s": {"electrons_per_atom": 0.4, "centre_eV": -6.89, "lower_mark_eV": -11.4, "upper_mark_eV": -2.7}, "Se 4p": {"electrons_per_atom": 2.1, "centre_eV": -4.83, "lower_mark_eV": -7.3, "upper_mark_eV": -1.4}, "Br 4p": {"electrons_per_atom": 5.7, "centre_eV": -0.8, "lower_mark_eV": -2.7, "upper_mark_eV": -0.3}, "O 2p": {"electrons_per_atom": 4.9, "centre_eV": -3.03, "lower_mark_eV": -7.1, "upper_mark_eV": -0.7}}, "shares_within_0.3_eV_of_the_valence_band_top_percent": {"Br 4p": 46, "O 2p": 39, "Se 4p": 5, "Zn 3d": 3, "the rest": 7}, "shares_within_0.3_eV_of_the_conduction_band_bottom_percent": {"Se 4p": 47, "O 2p": 19, "H 1s": 2, "Br 4p": 1, "the rest": 31}, "shares_of_the_highest_filled_state_percent": {"Br 4p": 49, "O 2p": 34, "Se 4p": 7, "Zn 3d": 2, "the rest": 9}, "shares_of_the_lowest_empty_state_percent": {"Se 4p": 43, "O 2p": 21, "H 1s": 2, "the rest": 34}}, "structure": {"cell": {"a": 6.489, "b": 6.264, "c": 10.732, "beta": 103.35}, "sites": [["Rb", "2e", 0, 0.167, 0.25], ["Zn", "2f", 0.5, 0.5521, 0.25], ["H", "4g", 0.0667, 0.3421, 0.59], ["Se", "4g", 0.295, 0.3157, 0.9869], ["Br", "2f", 0.5, 0.9436, 0.25], ["O", "4g", 0.035, 0.2203, 0.9239], ["O", "4g", 0.2464, 0.4534, 0.1145], ["O", "4g", 0.3133, 0.4879, 0.3827]], "relaxed_in": "r²SCAN", "starting_structure": "a calculated one from the Materials Project"}, "ground_state": {"method": "r²SCAN", "program": "our DFT code", "energy_above_hull_meV_per_atom": 0, "magnetic_order": "none"}, "notes_on_the_results": {"notes": ["What a shell has below the lowest energy that is counted, as in the 2s bands of N, O and F, is left out, so its count can be short. That limit may run through a band here, so the marks and centres of H 1s may depend on it.", "The highest energy at which Rb 4p holds most of the states is −8.48 eV, and the next band begins 1.00 eV above that."]}, "run_times": {"this_property": ["Our DFT code, r²SCAN single point with density of states (26 atoms, 48 k-points, 486-point k-mesh for the density of states): 54 s on 16 vCPUs (AMD EPYC)."]}}